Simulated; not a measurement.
{"property": "adsorption energy", "adsorbate": "Sn(NMe2)4", "adsorbate_name": "tetrakis(dimethylamido)tin", "adsorbate_formula": "C8H24N4Sn", "surface": "bare Cu₂O(111)", "series": ["Adsorption of the compounds M(NMe2)4 on bare Cu₂O(111), changing the central atom M", "Adsorption of Sn(NMe2)4 on bare oxides, changing the oxide"], "definition": "The energy of the slab with one adsorbate, less those of the relaxed clean slab and the free adsorbate, so that a negative one means binding. It has no zero-point, thermal or spin–orbit term.", "method": "Plane-wave PAW DFT, with a dipole correction and Gaussian smearing of 0.01 eV, extrapolated to none. r²SCAN+rVV10 relaxed the slabs at a cutoff of 570 eV with the Γ point. rev-vdW-DF2, RPBE-D3, HSE06-D3 and ωB97M-V are self-consistent single points on those structures, at 510 eV (570 for ωB97M-V). D3 is the dftd3 library's, with zero damping for RPBE and Becke–Johnson damping for HSE06. The free adsorbate is in a box, at Γ, relaxed from a conformer that the learned potential OrbMol chose. The DFT code's cutoffs are the middle of a smooth edge, and its single points have its search for lower electronic states. The slab's runs have no spin, and that with the adsorbate was tested for a magnetic state.", "slab": "The slab was cut from the bulk crystal, with 4 trilayers, of which the lowest 2 are held. Its back is bare and relaxed. Its cell has 32 O and 64 Cu, and one adsorbate on one side, which is 0.81 per nm².", "search": "The learned potential PET-MAD with D3 and another learned potential proposed poses from 240 starts and 48 further moves. DFT took a few steps in 10 trials, and went on to relax 3. The search was for the whole molecule, and didn't look for its reactions, whose products may lie much lower. Starts were put in contact, so a barrier may lie between the gas and a structure here.", "known_errors": "Against 25 measured energies of small molecules on bare MgO, TiO₂ and ZnO, r²SCAN+rVV10 passed our check. It missed them by 0.12 eV on average (20% of their mean), always binding too strongly, and changes between like cases by 0.08 eV (23%). The other methods' errors in the energies were 9% in rev-vdW-DF2, 17% in RPBE-D3, 24% in HSE06-D3 and 19% in ωB97M-V. None of those adsorbates had Sn, so this case counts as unchecked. In 76 adsorptions of molecules on silicon and, less often, its oxide and nitride, mostly weak ones, the mean differences from our values corrected to CCSD(T) were 8% (0.05 eV) for r²SCAN+rVV10, 10% for rev-vdW-DF2, 12% for ωB97M-V, 15% for RPBE-D3 and 17% for HSE06-D3. In 70 random cases, two searches that were at least as thorough as this one differed by over 0.05 eV in five (by up to 1.2 eV, or about 50%), and in a sixth only one of them found a minimum with the molecule whole. So a lower structure is missed in a few per cent or more. In 25 cases, 1.3 to 2 times the area moved the energy by 0.02 eV on average (1%), and 0.19 at most. In 27 cases on nine crystalline faces, a slab half as thick again moved it by 0.01 eV on average (1%) and 0.08 at most, but on rutile TiO₂(110) the thickness moved it by up to 0.3 eV (12%).", "notes": ["This is the stoichiometric face, whose singly bonded Cu have sunk sideways, 1.6 Å from their sites, and move easily. A face without them may be more stable, and wasn't tried.", "Relaxed again without the adsorbate, the slab ended 0.12 eV below its first form in r²SCAN+rVV10, and the energies count from that lower one. The search was then made again on the lowered slab, and its counts are of that second one."], "adsorption_energy_eV": {"r²SCAN+rVV10": -3.68, "rev-vdW-DF2": -3.15, "RPBE-D3": -3.84, "HSE06-D3": -3.86, "ωB97M-V": -3.86}, "agreement": "The 5 functionals agree on the sign. They span 0.71 eV, or 19% of r²SCAN+rVV10's value.", "log10_of_the_desorption_rate_per_s": {"about": "Only an estimate, which takes the binding energy for the barrier. Its prefactor of 1e16 per second is assumed, and could be off by two or three powers of ten. Each 0.1 eV of error in the energy is about another, and r²SCAN+rVV10 mostly binds too strongly, so the true rate is probably higher, and may lie outside the range. A reaction may come first.", "150 °C": {"r²SCAN+rVV10": -28, "range_over_the_functionals": [-30, -22]}, "300 °C": {"r²SCAN+rVV10": -16, "range_over_the_functionals": [-18, -12]}}, "in_r²SCAN+rVV10": {"geometry": {"about": "A bond here is a distance within 0.4 Å of the sum of two covalent radii, or 0.3 Å with H.", "binding": "2 of its N are each bonded to 1 Cu of the surface; its Sn is bonded to 1 O of the surface.", "bonds_to_the_surface": {"adsorbate N (which had bonds to 2 C and 1 Sn) to surface Cu (which had bonds to 1 O)": {"ang": [1.91, 1.92], "bond_index_ICOBI": [0.41, 0.41]}, "adsorbate Sn (which had bonds to 4 N) to surface O (which had bonds to 3 Cu)": {"ang": [2.16], "bond_index_ICOBI": [0.43]}}, "height_of_its_lowest_N_over_the_outermost_O_ang": 1.35, "its_most_changed_bonds_free_and_adsorbed_ang": {"Sn–N": [[2.033, 2.318], [2.033, 2.305], [2.033, 2.056], [2.033, 2.026]], "C–N": [[1.451, 1.482], [1.451, 1.48], [1.451, 1.479], [1.45, 1.476]]}, "largest_move_in_the_slab_but_for_H_ang": {"Cu": 1.13}, "shortest_distance_to_its_periodic_images_ang": 3.98}, "parts_of_the_energy_eV": {"straining_the_slab": 1.0, "straining_the_adsorbate": 2.03, "between_its_periodic_images_without_the_slab": -0.01, "joining_the_two_in_those_shapes": -6.7}, "rVV10's_term_within_the_whole_eV": -1.05, "bader_charges_e": {"net_on_the_adsorbate's_atoms": 0.15, "at_its_closest_bonds_before_and_after": {"adsorbate N (which had bonds to 2 C and 1 Sn)": [-1.24, -1.13], "surface Cu (which had bonds to 1 O)": [0.34, 0.53], "adsorbate Sn (which had bonds to 4 N)": [2.14, 2.13], "surface O (which had bonds to 3 Cu)": [-1.07, -1.18]}}, "dipole_of_the_free_adsorbate_debye": 0.0, "shift_of_the_vacuum_level_on_adsorption_eV": -0.85, "other_relaxed_structures": [{"binding": "2 of its N are each bonded to 1 Cu of the surface; its Sn is bonded to 1 O of the surface; 1 of its H is bonded to 1 Cu of the surface.", "closest_bonds": ["adsorbate N (which had bonds to 2 C and 1 Sn) to surface Cu (which had bonds to 1 O), 1.92 Å", "adsorbate N (which had bonds to 2 C and 1 Sn) to surface Cu (which had bonds to 1 O), 1.93 Å"], "energy_from_the_same_zero_eV": -3.59}], "structure": {"about": "In Å, from the slab's nearest atom, with z along the outward normal.", "cell_ang": [[11.965, 0.0, 0.0], [-5.982, 10.362, 0.0], [0.0, 0.0, 33.0]], "adsorbate": ["Sn 2.57 -0.27 2.31", "C -0.32 0.94 2.58", "N 0.31 -0.20 1.87", "C -0.33 -1.42 2.39", "H -0.29 0.79 3.66", "H -1.37 1.02 2.29", "H 0.17 1.88 2.33", "H 0.05 -2.31 1.88", "H -1.42 -1.39 2.22", "H -0.14 -1.54 3.47", "C 3.15 -1.77 4.91", "N 2.57 -1.84 3.59", "C 2.41 -3.20 3.13", "H 3.45 -0.75 5.16", "H 4.04 -2.41 5.00", "H 2.44 -2.10 5.68", "H 1.67 -3.74 3.75", "H 2.06 -3.24 2.10", "H 3.35 -3.76 3.18", "C 2.86 2.73 2.94", "N 2.64 1.41 3.49", "C 1.95 1.48 4.76", "H 3.52 3.32 3.60", "H 3.33 2.68 1.96", "H 1.92 3.30 2.82", "H 2.62 1.86 5.55", "H 1.60 0.49 5.08", "H 1.08 2.15 4.74", "C 5.40 -1.43 2.39", "N 4.85 -0.15 1.89", "C 5.54 0.92 2.65", "H 4.88 -2.28 1.94", "H 5.30 -1.50 3.47", "H 6.46 -1.50 2.14", "H 5.28 1.90 2.27", "H 6.62 0.79 2.54", "H 5.29 0.86 3.71"], "nearest_atoms_of_the_slab": ["Cu 0.00 0.00 0.00", "Cu 5.27 0.04 0.03", "O 2.57 -1.32 0.43", "O 5.96 3.39 0.52", "Cu 3.98 -2.26 -0.33", "O -0.43 3.62 0.66", "Cu 4.43 2.82 -0.28", "Cu 1.24 -2.37 -0.33", "O 2.69 2.23 -0.56", "O -3.31 -1.99 0.47", "Cu 7.12 -2.65 -0.16", "O -0.18 -3.53 -0.55", "Cu 2.64 0.39 -0.37", "O 5.45 -3.33 -0.56", "Cu -1.83 -2.75 -0.26", "Cu 1.09 3.03 -0.13", "Cu -1.75 2.64 -0.07", "Cu -3.21 -0.31 -0.18", "Cu 7.38 2.49 -0.08", "O -3.12 1.49 -0.54", "Cu 5.47 -5.09 -0.04", "Cu 0.06 -5.32 -0.19", "Cu 2.66 -5.86 -0.49", "O -0.28 0.19 -1.82", "O 5.78 0.13 -1.76"]}}, "orbital_levels_from_the_vacuum_eV": {"about": "A thin slab's edges differ from a thick crystal's, and may be those of either face. An empty level within 1.2 eV of the vacuum is left out.", "r²SCAN+rVV10": {"free_adsorbate": {"highest_filled": -4.72}, "clean_slab_on_the_mesh": {"highest_filled": -5.03, "lowest_empty": -4.17}, "with_the_adsorbate_on_the_mesh": {"highest_filled": -4.17, "lowest_empty": -3.24, "shares_of_those_on_the_adsorbate": [0.01, 0.01]}}, "HSE06": {"free_adsorbate": {"highest_filled": -5.41}, "clean_slab_on_the_mesh": {"highest_filled": -5.62, "lowest_empty": -3.61}, "with_the_adsorbate_on_the_mesh": {"highest_filled": -4.86, "lowest_empty": -2.77, "shares_of_those_on_the_adsorbate": [0.01, 0.02]}}}, "runs_below": "They are those on the slab with its adsorbate, and any that ran out of memory. The references' had like inputs, and are left out with their warnings. The first steps were stopped after six on purpose, which the DFT code can call a failure.", "run_times": ["run in the DFT code that needed more memory, 8 runs: 44 to 1,099 s each on 8 vCPUs (AMD EPYC, Intel Xeon).", "relaxations with a learned potential, and not DFT, 2 runs (133 atoms): 41 to 60 s each on one shared H100.", "search for poses with the learned potential PET-MAD-S 1.6.0 and D3, 2 runs (133 atoms): 2,504 to 2,509 s each on 16 vCPUs (AMD EPYC).", "r²SCAN+rVV10 first steps from several poses in the DFT code, 6 runs (133 atoms): 315 to 2,006 s each on 8 vCPUs (AMD EPYC, Intel Xeon).", "r²SCAN+rVV10 relaxation, 8 runs (133 atoms): 71 to 2,343 s each on 8 vCPUs (AMD EPYC, Intel Xeon).", "r²SCAN+rVV10 single point, 5 runs (133 atoms): 151 to 466 s each on 16 vCPUs (AMD EPYC, Intel Xeon).", "rev-vdW-DF2 and RPBE single points (133 atoms): 73 s on 8 vCPUs (Intel Xeon).", "HSE06 single point (133 atoms): 1,559 s on 8 vCPUs (Intel Xeon).", "ωB97M-V single point (133 atoms): 1,742 s on 16 vCPUs (AMD EPYC)."]}